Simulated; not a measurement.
{"formula": "Cu6AuSi2", "space_group": "C2/m", "property": "plasma frequency and Fermi velocity", "method": {"name": "r²SCAN", "program": "The DFT code and BoltzTraP2 26.3.1", "known_error": "In our tests on 28 metals, its plasma frequencies missed the measured ones by 13% in the median and were mostly too high, most of all in the magnets Fe and FeSn, at 1.7 and 2.6 times the measured."}, "notes": ["BoltzTraP2 interpolated the bands from 1411 irreducible k-points. The sums over the Fermi surface are at 300 K, without spin–orbit coupling. The plasma frequency is Drude's, unscreened. All electrons are taken to have one mean free path λ, which isn't calculated. Correlations that make electrons heavier are left out."], "values": {"plasma_frequency_eV": 5.84, "rms_fermi_velocity_1e5_m_per_s": 8.37, "resistivity_times_mean_free_path_1e-16_ohm_m2": 12.5, "lowest_plasma_frequency_eV": 5.18, "highest_plasma_frequency_eV": 6.31, "resistivity_times_mean_free_path_along_best_axis_1e-16_ohm_m2": 10.7, "resistivity_times_mean_free_path_along_worst_axis_1e-16_ohm_m2": 15.2}, "structure": {"cell": {"a": 8.363, "b": 3.968, "c": 7.174, "beta": 100.73}, "sites": [["Cu", "4i", 0.1467, 0, 0.5706], ["Cu", "4i", 0.2939, 0, 0.9207], ["Cu", "4i", 0.4611, 0, 0.6619], ["Au", "2a", 0, 0, 0], ["Si", "4i", 0.2391, 0, 0.2717]], "relaxed_in": "r²SCAN", "starting_structure": "a calculated one from the Alexandria database"}, "ground_state": {"method": "r²SCAN", "program": "dft", "energy_above_hull_meV_per_atom": 72, "magnetic_order": "none"}, "notes_on_the_results": {"notes": ["The plasma frequency is 6.31 eV along b, 5.97 at 19° from the normal to the ab plane and 5.18 at 19° from a, with a root mean square of 5.84. On their own k-mesh, these sums have 0.24 states per eV and atom at the Fermi level.", "The resistivity times λ is 10.7 × 10⁻¹⁶ Ω m² along b, 12.3 at 21° from the normal to the ab plane and 15.2 at 15° from [10−1], with a harmonic mean of 12.5."]}, "run_times": {"this_property": ["r²SCAN single point with band energies, 6 runs (9 atoms, 400 k-points): from 11 s (bands at 184 k-points) to 19 s (bands at 513 k-points) on 16 vCPUs (AMD EPYC), summing to 92 s.", "BoltzTraP2, band interpolation and Boltzmann transport, 3 runs (9 atoms, 5 bands): from 10 s (513 irreducible k-points) to 15 s (1,411 irreducible k-points) on 4 vCPUs (AMD EPYC), summing to 39 s.", "Together these used 27 vCPU-minutes."]}}